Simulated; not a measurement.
{"material": "amorphous Sb₂₇As₁₇Te₅₀Se₆", "nominal_atomic_percent": {"As": 17.0, "Sb": 27.0, "Se": 6.0, "Te": 50.0}, "how_its_cells_were_made": "A learned potential (a NEP) cooled 6 melts of about 100 atoms (starting temperature 1200 K) at 0.7 K/ps, under 0.3 GPa, and another, PET-MAD, annealed them. VASP, in r²SCAN+rVV10 without spin, then relaxed each glass's atoms and volume at 0 K. The melts were cooled under a load, which was chosen to bring six trial glasses near their measured densities. So fast a quench leaves more disorder than a real glass has, and the composition may really crystallise or unmix.", "cell": "Number 6 of 6. One cell's values scatter about the glass's.", "atoms_in_the_cell": {"As": 17, "Sb": 27, "Se": 6, "Te": 50}, "structure": {"method": "A learned potential's quench, last relaxed in r²SCAN+rVV10 by our DFT code.", "cubic_cell_side_angstrom": 14.884, "positions_angstrom": {"As": [[13.65, 0.46, 3.08], [12.96, 6.31, 4.5], [3.97, 9.56, 7.65], [10.36, 10.06, 14.13], [7.71, 7.69, 0.3], [1.03, 5.72, 7.17], [9.23, 2.43, 14.43], [8.7, 3.64, 10.64], [0.52, 6.43, 4.86], [10.74, 5.35, 13.28], [3.07, 9.01, 5.38], [0.54, 8.8, 5.58], [12.82, 3.86, 4.1], [8.38, 6.05, 11.33], [7.19, 5.48, 14.09], [11.21, 11.58, 12.32], [1.83, 9.39, 8.88]], "Sb": [[3.64, 4.81, 0.9], [14.28, 12.6, 9.92], [11.77, 6.31, 6.91], [3.32, 1.78, 13.74], [13.32, 12.34, 5.65], [4.95, 14.01, 3.92], [5.27, 3.86, 9.17], [10.42, 10.2, 8.8], [12.65, 9.23, 2.02], [6.3, 14.88, 10.67], [10.85, 1.44, 1.53], [13.0, 3.96, 1.35], [2.04, 1.1, 9.81], [4.98, 12.62, 14.28], [6.82, 7.0, 3.29], [3.83, 12.28, 7.36], [9.14, 9.97, 5.07], [1.41, 1.04, 2.42], [8.14, 7.01, 7.63], [13.79, 3.75, 9.61], [0.46, 12.69, 14.68], [4.01, 2.78, 5.45], [7.35, 0.87, 7.02], [9.39, 12.3, 0.56], [10.48, 0.91, 12.6], [5.19, 8.58, 14.85], [14.83, 5.77, 13.07]], "Se": [[9.23, 11.52, 11.01], [0.24, 12.03, 7.54], [13.89, 0.06, 5.42], [6.44, 3.16, 11.41], [4.98, 1.08, 8.42], [7.99, 9.72, 7.58]], "Te": [[2.32, 11.32, 10.67], [7.09, 0.92, 14.69], [6.26, 9.5, 4.33], [9.58, 7.35, 4.2], [12.52, 14.63, 9.12], [6.11, 5.33, 5.57], [11.95, 14.41, 14.63], [6.72, 11.33, 1.35], [12.91, 10.19, 10.7], [8.18, 9.18, 12.96], [10.22, 1.05, 5.35], [3.12, 14.39, 12.05], [4.84, 6.24, 13.16], [2.71, 3.46, 11.11], [0.61, 1.8, 14.59], [10.98, 12.83, 7.24], [2.73, 11.01, 0.15], [12.44, 7.26, 12.73], [1.53, 8.11, 12.75], [2.84, 11.63, 4.73], [8.1, 13.75, 12.99], [9.06, 14.69, 3.06], [0.13, 5.99, 1.01], [11.91, 9.27, 6.41], [2.58, 7.29, 10.3], [2.68, 0.2, 5.27], [8.79, 0.04, 9.32], [0.7, 3.11, 7.35], [13.84, 10.24, 14.51], [0.39, 9.56, 3.05], [10.23, 7.14, 9.73], [6.31, 6.85, 9.83], [6.17, 12.16, 9.61], [8.07, 3.81, 8.08], [3.64, 6.21, 6.91], [10.72, 5.61, 1.04], [11.57, 3.28, 8.06], [13.93, 6.83, 8.64], [11.19, 11.51, 2.86], [6.2, 1.78, 4.01], [3.78, 7.36, 2.16], [6.4, 4.04, 1.35], [12.35, 3.35, 12.68], [0.16, 13.09, 2.58], [6.49, 12.94, 6.22], [4.88, 10.62, 11.52], [14.31, 1.13, 11.04], [2.36, 3.82, 3.36], [3.99, 14.78, 1.05], [10.16, 3.65, 4.27]]}}, "density": {"method": "The volume that VASP's r²SCAN+rVV10 gave after the learned potential's quench.", "known_error": "It was about 4% under the measured density in 32 chalcogenide glasses and films.", "g_per_cm3": 5.75}, "thermal_conductivity": {"method": "Calculated by the harmonic theory of Allen and Feldman, in r²SCAN+rVV10 without spin, by our plane-wave PAW DFT code. That relaxed the cell's atoms again at its volume, to 0.003 eV/Å, and found its force constants by perturbation theory, at 300 eV and Γ. They were interpolated to 4×4×4 wavevectors, with the long-ranged forces of the Born charges. A mode's diffusivity sums its couplings to the others by the heat flux, and we gave that sum's delta function a Gaussian's standard deviation of 0.29 meV, which is four spacings of the lower half of the modes. The modes have Bose–Einstein statistics, and the structure is frozen at every temperature. Anharmonicity, the long free paths of sound waves, any electrons' heat and a film's interfaces are left out.", "known_error": "It usually reads low, and it failed its check on changes. For about 35 chalcogenide glasses and films at room temperature, it gave a median of about 0.75 of the measured value, and 0.6 to 1.15 for eight in ten. Most bulk selenides read about 0.7, as did Ge₂Sb₂Te₅, the best-measured film, while one laboratory's films and two Te-rich glasses mostly read high. It followed the changes among bulk Ge–Ga–Se glasses, but among like tellurides it did worse than assuming none. Other temperatures are unchecked, and many such glasses soften or crystallise below 600 K.", "cautions": ["Some of these results are doubtful; see the notes after them."], "at_300_k_w_per_m_k": 0.172, "along_x_y_and_z_at_300_k_w_per_m_k": [0.16, 0.188, 0.167], "by_temperature_w_per_m_k": {"100 K": 0.161, "150 K": 0.167, "200 K": 0.17, "250 K": 0.171, "300 K": 0.172, "400 K": 0.172, "500 K": 0.173, "600 K": 0.173}, "notes_on_the_results": {"cautions": ["In this cell, some interpolated modes away from Γ are imaginary, and are left out."]}}, "dielectric_response": {"method": "Perturbation theory in r²SCAN+rVV10 by our DFT code, on one shifted k-point, with the ions' part from the harmonic modes at Γ. One soft mode can dominate that part in a cell.", "known_error": "These weren't checked against measurements, and defect levels in a quenched cell's gap can inflate them. In 99 chalcogenide cells the electronic constant was a median 6% above that of a method in VASP, and the static one 9%. In this cell, the program warned that the k-points may be too few for this response.", "electronic_dielectric_constant": 20.5, "static_dielectric_constant": 70.1, "mean_born_charges_e": {"As": 0.45, "Sb": 3.53, "Se": -2.89, "Te": -1.71}}, "run_times": ["r²SCAN+rVV10 relaxation, perturbation theory with a field and Allen–Feldman sums in our DFT code (100 atoms): 2,978 s on 16 vCPUs (AMD EPYC)."]}